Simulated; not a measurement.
{"formula": "Zr6OsCl15", "space_group": "Im-3m", "property": "relaxed structure and formation energy", "method": {"name": "r²SCAN+rVV10", "program": "dft", "known_error": "On compounds with a large volume per atom in our tests, it missed measured formation enthalpies by 0.06 eV per atom and volumes by 1.7% on average. Its competing phases and elements may have used any of our builds. Put on one zero, their energies agreed within 0.13 meV per atom in nine of ten, but about one magnetic run in fifty ended in another state."}, "notes": ["A learned potential took the relaxation's first steps, and DFT finished it. No distortion of lower symmetry was looked for, except any that an order of spins or orbitals brings, so the crystal may be unstable against one.", "The values with spin–orbit coupling rest on a further run, with no atom moved and the spins started along c. All the others leave it out.", "The hull is built from a list of measured and predicted phases of these elements, in the same method. Most of those were relaxed by a learned potential and then loosely by DFT, which in a few left the potential's cell as it was.", "In our tests the cohesive energies of 22 transition metals missed by 0.4 eV per atom on average, and a compound carries its elements' errors in proportion.", "The states at the Fermi level are averaged over about 0.1 eV.", "A label such as Cl1 counts that element's sites, in the structure's order.", "Our list of phases has no other structure of this formula, so none was compared.", "Without a U, r²SCAN+rVV10 can turn an insulating oxide or halide with moments into a metal.", "r²SCAN+rVV10 can give a metal moments that are too large, or that the real one lacks, and can choose the wrong order."], "caution": "Some of these results are doubtful; see the notes after them.", "structure": {"cell": {"a": 10.304}, "sites": [["Zr", "12e", 0.2467, 0, 0], ["Os", "2a", 0, 0, 0], ["Cl", "6b", 0, 0.5, 0.5], ["Cl", "24h", 0, 0.2491, 0.2491]], "relaxed_in": "r²SCAN+rVV10", "before_relaxation": {"source": "a guess, made by putting other elements into another crystal's structure, and relaxing or resizing it with learned potentials", "space_group": "Im-3m", "cell": {"a": 10.41}, "sites": [["Zr", "12e", 0.2446, 0, 0], ["Os", "2a", 0, 0, 0], ["Cl", "6b", 0, 0.5, 0.5], ["Cl", "24h", 0, 0.2473, 0.2473]]}}, "values": {"formation_energy_eV_per_atom": -1.994, "energy_above_hull_meV_per_atom": 4, "cohesive_energy_eV_per_atom": 4.91, "band_gap_eV": 0.0, "states_at_fermi_level_per_eV_per_atom": 0.4, "unenhanced_sommerfeld_coefficient_mJ_per_K2_per_mol_of_atoms": 0.95, "density_g_per_cm3": 3.85, "volume_Å3_per_atom": 24.86, "magnetic_order": "ferromagnetic", "kind_of_order_is_decided_in_this_method": false, "net_moment_μB_per_formula_unit": 0.98, "formation_energy_with_spin_orbit_eV_per_atom": -1.997, "band_gap_with_spin_orbit_eV": 0.0, "dimensions_of_bonding": 3, "is_polar": false, "nearest_neighbours_Å": {"Zr–Os": 2.54, "Zr–Cl": 2.57}, "neighbours": {"Zr": "1 Os at 2.54 Å and 5 Cl (4 at 2.57 and 1 at 2.61 Å)", "Os": "6 Zr at 2.54 Å [octahedron]", "Cl1": "2 Zr at 2.61 Å (180° apart)", "Cl2": "2 Zr at 2.57 Å (89° apart)"}, "shortest_distances_of_other_pairs_Å": {"Zr–Zr": 3.59}, "lowest_mixture_of_other_formulas": [{"formula": "Zr6OsCl14", "space_group": "Cmce", "share_of_atoms": 0.859, "formation_energy_eV_per_atom": -1.983, "structure_is_by_analogy": true}, {"formula": "ZrCl4", "space_group": "P2/c", "share_of_atoms": 0.136, "formation_energy_eV_per_atom": -2.161, "structure_is_from": "the Materials Project"}, {"formula": "Os", "share_of_atoms": 0.004}], "energy_above_that_mixture_meV_per_atom": 4}, "notes_on_the_results": {"notes": ["Through its 5 Cl, Zr shares corners with 5 Zr (Zr–Cl–Zr 89 to 180°). That count leaves out Os.", "The formation energy is relative to ω-Zr (lower in r²SCAN+rVV10 than its usual form), hcp Os and Cl₂ molecules.", "The relaxed crystal is itself among the listed phases, one built by analogy with a form of CoZr₆Cl₁₅.", "The magnetic order is undecided, since the lowest states are too close to rank with confidence.", "Its Fermi level lies about 0.2 eV below a gap of about 1.1 eV, with 1 hole between them for every 22 atoms.", "Its states at the Fermi level have no value with spin–orbit coupling, since the ground state and the further runs with it and without it don't all have the same net moment, which may or may not be the coupling's doing."]}, "run_times": {"relaxation_and_ground_state": ["The learned potential PET-MAD, first guess at the structure, which DFT may not use (22 atoms): 9 s on 4 vCPUs (AMD EPYC).", "r²SCAN+rVV10 single point, 2 runs (22 atoms): 14 s (4×4×4 k-mesh, light settings) and 24 s (3×3×3 k-mesh, spin-polarised) on 4 vCPUs (Intel Xeon).", "r²SCAN+rVV10 single point, 9 runs: from 10 s (22 atoms, 4×4×4 k-mesh, spin-polarised, light settings) to 25 s (44 atoms, 32 k-points, spin-polarised, light settings) on 16 vCPUs (Intel Xeon), summing to 2.2 min.", "r²SCAN+rVV10 relaxation (22 atoms, 4×4×4 k-mesh, spin-polarised, 5 steps): 19 s on 16 vCPUs (Intel Xeon).", "r²SCAN+rVV10 single point with band energies, 2 runs (22 atoms, 6×6×6 k-mesh, spin-polarised): 11 s (bands at 29 k-points) and 24 s (bands at 9 k-points) on 16 vCPUs.", "r²SCAN+rVV10 single point with density of states (22 atoms, 32 k-points, 256-point k-mesh for the density of states, spin-polarised): 21 s on 16 vCPUs (Intel Xeon).", "r²SCAN+rVV10+SOC single point with density of states (22 atoms, 32 k-points, 256-point k-mesh for the density of states): 74 s on 16 vCPUs (Intel Xeon).", "Together these used 78 vCPU-minutes."]}}